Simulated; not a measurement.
{"formula": "Hg2TeBr3", "space_group": "P2_1/c", "property": "spin–orbit splittings at the band edges", "method": {"name": "r²SCAN with spin–orbit coupling", "program": "dft", "known_error": "In our tests on 11 semiconductors with no atom heavier than tellurium, r²SCAN's split-off energies were typically 5% under the measured ones (in Carrier and Wei, arXiv:cond-mat/0403409), while its gaps are usually too narrow, and its spin splittings have had only one test against measurement (Sakano et al., arXiv:1205.3005)."}, "notes": ["The bands, and so the gap, were made self-consistent with spin–orbit coupling, with no atom moved.", "The crystal has an inversion, which with time reversal keeps every level twofold, so no band's spins are split.", "Coordinates of k are in the reciprocal axes of the conventional cell.", "The remaining notes are on the crystal's structure and ground state.", "The gap of a halide in r²SCAN+rVV10 is typically 25 to 35% too narrow, by our tests."], "caution": "The crystal's structure or ground state is in some doubt; see the notes after the results.", "values": {"r²SCAN_gap_without_the_coupling_eV": 2.14, "r²SCAN_gap_with_the_coupling_eV": 2.08, "valence_top_at": "zone-boundary point k = (0.5, 0, 0)", "conduction_bottom_at": "near k = (0.03, 0.2, −0.31)", "valence_spin_splitting_meV": 0, "valence_spin_splitting_coefficient_α_eV_Å": 0, "conduction_spin_splitting_meV": 0, "conduction_spin_splitting_coefficient_α_eV_Å": 0}, "measured": ["Measured: band gap 2.03 eV (optical absorption edge)."], "structure": {"cell": {"a": 7.517, "b": 10.004, "c": 11.576, "beta": 122.09}, "sites": [["Hg", "4e", -0.0381, 0.1884, 0.0274], ["Hg", "4e", 0.4683, 0.065, 0.6542], ["Te", "4e", 0.0891, 0.0632, 0.6273], ["Br", "4e", 0.2356, 0.7438, 0.7632], ["Br", "4e", 0.2656, 0.021, 0.0142], ["Br", "4e", 0.3488, 0.1539, 0.3675]], "relaxed_in": "r²SCAN+rVV10", "starting_structure": "a calculated one from the Materials Project"}, "ground_state": {"method": "r²SCAN+rVV10", "program": "dft", "energy_above_hull_meV_per_atom": 0, "magnetic_order": "none"}, "notes_on_the_results": {"notes": ["Without the coupling, neither edge is a threefold level that lies clear of the other bands, so no split-off energy is given.", "The remaining notes are on the crystal's structure and ground state.", "The crystal's relaxation moved far from the starting structure."]}, "run_times": {"this_property": ["r²SCAN single point (24 atoms, 12 k-points): 19 s on 4 vCPUs (AMD EPYC).", "r²SCAN single point (24 atoms, 60 k-points): 19 s on 16 vCPUs (AMD EPYC).", "r²SCAN single point with band energies, 4 runs (24 atoms, 12 k-points): from 10 s (bands at 15 k-points) to 28 s (bands at 48 k-points) on 16 vCPUs, summing to 69 s.", "r²SCAN+SOC single point with band energies (24 atoms, 12 k-points, with a search for the band edges over many further k-points): 40 s on 16 vCPUs (AMD EPYC).", "Together these used 35 vCPU-minutes."]}}